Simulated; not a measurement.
{"formula": "Na3Tm2InSe6", "space_group": "C2/m", "property": "relaxed structure and formation energy", "method": {"name": "r²SCAN+rVV10", "program": "our DFT code"}, "notes": ["A learned potential took the relaxation's first steps, and DFT finished it. No distortion of lower symmetry was looked for, except any that an order of spins or orbitals brings, so the crystal may be unstable against one.", "The hull is built from a list of measured and predicted phases of these elements, in the same method. Most of those were relaxed by a learned potential and then loosely by DFT, which in a few left the potential's cell as it was.", "A label such as Na1 counts that element's sites, in the structure's order.", "The formation energy is relative to bcc Na, hcp Tm (taken without spin, though weak 5d moments would lower that metal by about 25 meV per atom in r²SCAN with 4f frozen), fcc In and trigonal Se.", "Our list of phases has no other structure of this formula, so none was compared.", "Tm is calculated as trivalent, with its 4f electrons held in the core, so their moment and levels are left out. Its PAW file is pslibrary's, regenerated with an added f projector that was set by agreement with VASP.", "Holding 4f in the core leaves false steps in formation energy from one lanthanide to the next. The energy above the hull mostly cancels these steps. A frozen 4f shell overstates the lanthanides' contraction. In our r²SCAN tests against measured cells, insulators' volumes were typically 2% too large with Pr or Nd and 1 to 2% too small with Dy to Tm, against 0.5% too large with Y, La or Lu. Tm's empty 4f level may really lie below the conduction band, and narrow the gap.", "The gap in r²SCAN+rVV10 is typically 20 to 30% too narrow, by our tests."], "structure": {"cell": {"a": 6.973, "b": 12.076, "c": 7.272, "beta": 108.61}, "sites": [["Na", "2a", 0, 0, 0], ["Na", "4g", 0, 0.3342, 0], ["Tm", "4h", 0, 0.1667, 0.5], ["In", "2d", 0, 0.5, 0.5], ["Se", "4i", 0.247, 0, 0.7281], ["Se", "8j", 0.2409, 0.3353, 0.7289]], "relaxed_in": "r²SCAN+rVV10", "before_relaxation": {"source": "a calculated one from the Alexandria database", "space_group": "C2/m", "cell": {"a": 7.056, "b": 12.222, "c": 7.424, "beta": 108.45}, "sites": [["Na", "2a", 0, 0, 0], ["Na", "4g", 0, 0.3345, 0], ["Tm", "4h", 0, 0.1668, 0.5], ["In", "2d", 0, 0.5, 0.5], ["Se", "4i", 0.2452, 0, 0.7253], ["Se", "8j", 0.2404, 0.335, 0.7262]]}}, "values": {"formation_energy_eV_per_atom": -1.646, "energy_above_hull_meV_per_atom": 19, "band_gap_eV": 1.76, "gap_is_direct": false, "least_direct_gap_eV": 1.98, "density_g_per_cm3": 5.7, "volume_Å3_per_atom": 24.18, "magnetic_order_without_4f_moments": "none", "dimensions_of_bonding": 3, "is_polar": false, "nearest_neighbours_Å": {"In–Se": 2.78, "Tm–Se": 2.82, "Na–Se": 2.97}, "neighbours": {"Na1": "6 Se (4 at 2.97 and 2 at 3.01 Å) [NaSe₆ octahedron, angles 84 to 96°]", "Na2": "6 Se (4 at 2.97 and 2 at 3.01 Å) [NaSe₆ octahedron, angles 84 to 96°]", "Tm": "6 Se at 2.82 Å [TmSe₆ octahedron]", "In": "6 Se (2 at 2.78 and 4 at 2.79 Å) [InSe₆ octahedron]", "Se1": "1 In at 2.78 Å, 2 Tm at 2.82 Å and 3 Na (2 at 2.97 and 1 at 3.01 Å)", "Se2": "1 In at 2.79 Å, 2 Tm at 2.82 Å and 3 Na (2 at 2.97 and 1 at 3.01 Å)"}, "lowest_mixture_of_other_formulas": [{"formula": "NaTmSe2", "space_group": "R-3m", "share_of_atoms": 0.667, "formation_energy_eV_per_atom": -1.99, "structure_is_by_analogy": true}, {"formula": "NaInSe2", "space_group": "R-3m", "share_of_atoms": 0.333, "formation_energy_eV_per_atom": -1.013, "structure_is_from": "the Materials Project"}], "energy_above_that_mixture_meV_per_atom": 19}, "notes_on_the_results": {"notes": ["Through its 6 Se, each Na shares edges with 6 Na, 4 Tm and 2 In, and corners with 4 Tm and 2 In. Through its 6 Se, Tm shares edges with 6 Na, 3 Tm and 3 In, and corners with 6 Na. Through its 6 Se, In shares edges with 6 Na and 6 Tm, and corners with 6 Na.", "No moments survive from a start with parallel spins.", "The band gap is indirect, from Γ to a point near k = (0.32, 1, −0.34). The least direct gap lies at Γ. Here k is in the reciprocal axes of the conventional cell."], "on_the_method": {"known_error": "On compounds with a large volume per atom in our tests, it missed measured formation enthalpies by 0.06 eV per atom and volumes by 1.7% on average. Its competing phases and elements may have used any of our builds. Put on one zero, their energies agreed within 0.13 meV per atom in nine of ten, but about one magnetic run in fifty ended in another state."}}, "run_times": {"relaxation_and_ground_state": ["The learned potential PET-OMat, first guess at the structure, which DFT may not use (12 atoms): 10 s on 4 vCPUs (Intel Xeon).", "Our DFT code, r²SCAN+rVV10 single point (12 atoms, 40 k-points, spin-polarised): 37 s on 4 vCPUs (Intel Xeon).", "Our DFT code, r²SCAN+rVV10 single point (12 atoms, 135 k-points): 12 s on 16 vCPUs (Intel Xeon).", "Our DFT code, r²SCAN+rVV10 relaxation (12 atoms, 40 k-points, 5 steps): 10 s on 16 vCPUs (Intel Xeon).", "Our DFT code, r²SCAN+rVV10 single point with band energies (12 atoms, 32 k-points, bands at 84 k-points): 7 s on 16 vCPUs (AMD EPYC).", "Our DFT code, r²SCAN+rVV10 single point with band energies, 2 runs (12 atoms, 32 k-points): 24 s (bands at 30 k-points) and 31 s (bands at 15 k-points) on 4 vCPUs (Intel Xeon).", "Together these used 15 vCPU-minutes."]}}